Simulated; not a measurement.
{"formula": "CsSrGaF6", "space_group": "P312", "property": "spin–orbit splittings at the band edges", "method": {"name": "r²SCAN with spin–orbit coupling", "program": "dft", "known_error": "In our tests on 11 semiconductors with no atom heavier than tellurium, r²SCAN's split-off energies were typically 5% under the measured ones (in Carrier and Wei, arXiv:cond-mat/0403409), while its gaps are usually too narrow, and its spin splittings have had only one test against measurement (Sakano et al., arXiv:1205.3005)."}, "notes": ["The bands, and so the gap, were made self-consistent with spin–orbit coupling, with no atom moved.", "The remaining notes are on the crystal's structure and ground state.", "The gap of a halide in r²SCAN is typically 25 to 35% too narrow, by our tests."], "values": {"r²SCAN_gap_without_the_coupling_eV": 6.68, "r²SCAN_gap_with_the_coupling_eV": 6.67, "valence_top_at": "Γ", "conduction_bottom_at": "Γ", "valence_spin_splitting_meV": 0, "valence_spin_splitting_coefficient_α_eV_Å": "under 0.05", "conduction_spin_splitting_meV": 0, "conduction_spin_splitting_coefficient_α_eV_Å": "under 0.05"}, "structure": {"cell": {"a": 5.936, "c": 6.143}, "sites": [["Cs", "1a", 0, 0, 0], ["Sr", "1d", "1/3", "2/3", 0.5], ["Ga", "1f", "2/3", "1/3", 0.5], ["F", "6l", 0.4112, 0.0622, 0.6769]], "relaxed_in": "r²SCAN", "starting_structure": "a calculated one from the Alexandria database"}, "ground_state": {"method": "r²SCAN", "program": "dft", "energy_above_hull_meV_per_atom": 67, "magnetic_order": "none"}, "notes_on_the_results": {"notes": ["Without the coupling, neither edge is a threefold level that lies clear of the other bands, so no split-off energy is given.", "Spins at the valence edge: the band's two branches lie within 1 meV of each other. Near Γ they have no splitting that is linear in k, or one with a coefficient under 0.05 eV Å. The fit gives about 0.029, which is too small to be resolved here.", "Spins at the conduction edge: the band's two branches lie within 1 meV of each other. Near Γ they have no splitting that is linear in k, or one with a coefficient under 0.05 eV Å."]}, "run_times": {"this_property": ["r²SCAN+SOC single point with band energies (9 atoms, 4×4×4 k-mesh, with a search for the band edges over many further k-points): 14 s on 16 vCPUs (Intel Xeon)."]}}